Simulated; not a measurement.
{"formula": "Cr2SiO4", "space_group": "Fddd", "property": "the elastic constants, and the bulk, shear and Young's moduli", "method": {"name": "small strains, starting from the crystal as relaxed in LDA", "program": "our DFT code", "run_in": "LDA", "as_run": ["Our DFT code strained the relaxed crystal, in LDA."], "by_quantity": ["bulk modulus: LDA, Hill's mean"], "in_general": "The cell is strained slightly along each independent direction, its atoms are relaxed, and the elastic constants are read from the stresses, in the ground state's own method and magnetic order. The moduli are Hill's means for a dense polycrystal at 0 K. They say how a perfect crystal gives at first, and nothing of when it yields or breaks. Our DFT code, VASP or ABINIT gives the forces and stresses, and our own scripts fit the constants to them. Outside our DFT code they also relax the atoms, and they correct VASP's stress for its cutoff."}, "notes": ["Our DFT code strained the relaxed crystal, in LDA."], "caution": "Some of these results are doubtful; see the notes after them.", "structure": {"origin_choice": 2, "cell": {"a": 5.751, "b": 9.453, "c": 10.485}, "sites": [["Cr", "16f", 0.125, 0.5278, 0.125], ["Si", "8a", 0.125, 0.125, 0.125], ["O", "32h", 0.0504, 0.269, 0.4504]], "relaxed_in": "LDA", "starting_structure": "a measured one from the Crystallography Open Database"}, "values": {"bulk_modulus_in_GPa": 145, "shear_modulus_in_GPa": 70, "Young's_modulus_in_GPa": 180}, "notes_on_the_results": {"notes": ["Elastic constants in GPa (atoms relaxed under strains of about 1%, x along a and y in the plane of a and b): C₁₁ = 391, C₁₂ = 63.0, C₁₃ = 178, C₂₂ = 123, C₂₃ = 115, C₃₃ = 359, C₄₄ = 83.4, C₅₅ = 72.0, C₆₆ = 51.4.", "A polycrystal, by Hill's mean: bulk modulus 145 GPa, shear modulus 69.7 GPa, Young's modulus 180 GPa, Poisson's ratio 0.29. The crystal is so anisotropic that the mean is only a rough guide, since Reuss's and Voigt's bounds put the bulk modulus between 113 and 176 GPa."]}, "run_times": {"this_calculation": ["Our DFT code, LDA relaxation in a fixed cell for the elastic constants, 7 runs (14 atoms, 135 k-points, spin-polarised): from 6 s (1 step) to 39 s (5 steps) on 16 vCPUs, summing to 2.4 min."]}}